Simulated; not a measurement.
{"formula": "Ba2GdMoO6", "space_group": "C2/m", "property": "electronic permittivity and Born charges", "method": {"name": "HSE06 perturbation theory, with the ions held, on the structure from r²SCAN+U (U = 2.7 eV on Mo), in its magnetic order and averaged over that order's domains", "program": "dft", "known_error": "In our tests of HSE06 on 15 magnetic insulators, beside four in which it gave no value or didn't finish, the electronic permittivity was typically 6% from the measured one, and no crystal's mean error was much over 10%, except in two compounds of Eu, whose values were 20 and 51% too high, but no tested crystal had a moment on a 4d or 5d metal."}, "notes": ["The indices and the reflectance, at normal incidence, hold well below the gap and above the vibrations, and the polarisability is by Clausius and Mossotti's relation. A single permittivity is a mean over directions, and the single index and the reflectance follow from the mean electronic permittivity. The principal indices are listed lowest first, and the birefringence is their spread.", "Tensors have x along a and y in the plane of a and b, and a Born tensor is that of the atom at its site's listed position, with a row for each direction of the field. An element's sites are numbered in the structure's order.", "The structure's stability wasn't tested in HSE06.", "The remaining notes are on the crystal's structure and ground state.", "The gap in r²SCAN+U may be too narrow, but a U on Mo or W can also open a gap in a crystal that is really a metal.", "r²SCAN+U can choose the wrong magnetic order, or give one to a crystal that really has none."], "caution": "Some of these results are doubtful; see the notes after them.", "structure": {"cell": {"a": 8.336, "b": 8.566, "c": 5.948, "beta": 134.45}, "sites": [["Ba", "4g", 0, 0.2516, 0], ["Gd", "2c", 0, 0, 0.5], ["Mo", "2d", 0, 0.5, 0.5], ["O", "4h", 0, 0.2642, 0.5], ["O", "4i", 0.2419, 0, 0.438], ["O", "4i", 0.2963, 0, 0.0289]], "relaxed_in": "r²SCAN+U (U = 2.7 eV on Mo)", "starting_structure": "a calculated one from the Materials Project"}, "values": {"electronic_permittivity": 4.63, "refractive_index": 2.15, "principal_refractive_indices": [2.138, 2.157, 2.159], "birefringence": 0.021, "reflectance_below_the_gap": 0.133, "electronic_polarisability_Å3_per_formula_unit": 19.8, "electronic_permittivity_tensor": [[4.58, 0, 0.02], [0, 4.66, 0], [0.02, 0, 4.65]], "born_charges_e": [{"site": "Ba", "mean": 2.73, "tensor": [[2.79, 0, 0.04], [0, 2.77, 0], [-0.03, 0, 2.64]]}, {"site": "Gd", "mean": 5.0, "tensor": [[4.91, 0, -0.21], [0, 5.04, 0], [0.34, 0, 5.06]]}, {"site": "Mo", "mean": 6.63, "tensor": [[7.46, 0, 0.2], [0, 6.18, 0], [0.12, 0, 6.25]]}, {"site": "O1", "mean": -2.81, "tensor": [[-1.94, 0, -0.01], [0, -4.7, 0], [-0.05, 0, -1.79]]}, {"site": "O2", "mean": -2.92, "tensor": [[-5.07, 0, -0.25], [0, -1.86, 0], [-0.28, 0, -1.83]]}, {"site": "O3", "mean": -2.82, "tensor": [[-1.96, 0, 0.22], [0, -1.82, 0], [0.12, 0, -4.67]]}]}, "ground_state": {"method": "r²SCAN+U", "program": "dft", "energy_above_hull_meV_per_atom": 0, "magnetic_order": "antiferromagnetic"}, "notes_on_the_results": {"notes": ["Where the gap without exact exchange is narrow or closed, as it is here, HSE06's electronic permittivity can be far off.", "The remaining notes are on the crystal's structure and ground state.", "The crystal's relaxation began in space group P-1 with 10 atoms in the primitive cell, and ended within 0.03 Å of the higher symmetry of space group C2/m."]}, "run_times": {"this_property": ["HSE06 single point (20 atoms, 36 k-points, spin-polarised): 29 min on 16 vCPUs (Intel Xeon).", "HSE06 DFPT permittivity and Born charges with their ground state (20 atoms, 36 k-points, further k-points of its own for the field's response, spin-polarised): 25 min on 32 vCPUs (Intel Xeon).", "Together these used 21 vCPU-hours."]}}